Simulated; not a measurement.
{"formula": "C8H18N2NiS2", "space_group": "Pc", "property": "spin–orbit splittings at the band edges", "method": {"name": "r²SCAN with spin–orbit coupling", "program": "dft", "known_error": "In our tests on 11 semiconductors with no atom heavier than tellurium, r²SCAN's split-off energies were typically 5% under the measured ones (in Carrier and Wei, arXiv:cond-mat/0403409), while its gaps are usually too narrow, and its spin splittings have had only one test against measurement (Sakano et al., arXiv:1205.3005)."}, "notes": ["The bands, and so the gap, were made self-consistent with spin–orbit coupling, with no atom moved.", "Coordinates of k are in the reciprocal axes of the conventional cell."], "caution": "The crystal's structure or ground state is in some doubt; see the notes after the results.", "values": {"r²SCAN_gap_without_the_coupling_eV": 1.81, "r²SCAN_gap_with_the_coupling_eV": 1.8, "valence_top_at": "near k = (0.49, 0.44, −0.21)", "conduction_bottom_at": "near k = (0.25, 0.5, −0.08)", "valence_spin_splitting_meV": 2, "valence_spin_splitting_coefficient_α_eV_Å": "under 0.05", "conduction_spin_splitting_meV": 5}, "structure": {"cell": {"a": 8.555, "b": 9.106, "c": 7.562, "beta": 113.86}, "sites": [["N", "2a", 0, 0.2301, 0], ["N", "2a", 0.3355, 0.2296, 0.2364], ["H", "2a", 0.0114, -0.0029, 0.0222], ["H", "2a", 0.055, 0.3618, 0.2455], ["H", "2a", 0.2066, 0.0506, 0.2919], ["H", "2a", 0.2645, 0.1883, 0.4724], ["H", "2a", 0.2913, 0.4505, 0.2937], ["H", "2a", 0.4262, 0.0206, 0.2153], ["H", "2a", 0.4658, 0.3634, 0.4819], ["H", "2a", 0.4821, 0.4222, 0.2637], ["H", "2a", 0.5554, 0.1168, 0.427], ["H", "2a", 0.6659, 0.0933, 0.1527], ["H", "2a", 0.6737, 0.2714, 0.247], ["H", "2a", 0.7556, 0.3317, 0.9056], ["H", "2a", 0.7652, 0.2469, 0.6044], ["H", "2a", 0.7891, 0.4383, 0.6045], ["H", "2a", 0.8019, 0.074, 0.941], ["H", "2a", 0.9119, 0.0672, 0.7846], ["H", "2a", 0.9354, 0.4504, 0.9503], ["H", "2a", 0.9462, 0.1982, 0.2501], ["Ni", "2a", 0.2089, 0.2541, 0.9608], ["C", "2a", 0.0456, 0.2447, 0.211], ["C", "2a", 0.2157, 0.1694, 0.3161], ["C", "2a", 0.398, 0.3753, 0.3247], ["C", "2a", 0.4801, 0.1282, 0.2702], ["C", "2a", 0.5871, 0.1833, 0.1664], ["C", "2a", 0.85, 0.3374, 0.6788], ["C", "2a", 0.8767, 0.3455, 0.8884], ["C", "2a", 0.9271, 0.0829, 0.9332], ["S", "2a", 0.058, 0.3137, 0.6648], ["S", "2a", 0.4458, 0.2486, 0.9241]], "relaxed_in": "r²SCAN+rVV10", "starting_structure": "a measured one from the Crystallography Open Database"}, "ground_state": {"method": "r²SCAN+rVV10", "program": "dft", "energy_above_hull_meV_per_atom": 135, "magnetic_order": "none"}, "notes_on_the_results": {"notes": ["Without the coupling, neither edge is a threefold level that lies clear of the other bands, so no split-off energy is given.", "Spins at the valence edge: the band's two branches lie 1.9 meV apart. The edge lies 0.198 Å⁻¹ from the zone-boundary point k = (0.5, 0.5, 0), where time reversal makes them meet, and 1.5 meV higher than the band there. Near that point they have no splitting that is linear in k, or one with a coefficient under 0.05 eV Å. The fit gives about 0.012, which is too small to be resolved here.", "Spins at the conduction edge: the band's two branches lie 5.4 meV apart. The edge lies 0.184 Å⁻¹ from the zone-boundary point k = (0, 0.5, 0), where time reversal makes them meet, and 7.4 meV lower than the band there. That is more than the splitting, so the edge has been moved by something else, and no linear coefficient describes it.", "The remaining notes are on the crystal's structure and ground state.", "Its volume ends 7% smaller than in the measured structure from which it began. The calculation leaves out thermal and zero-point expansion.", "In our tests on crystals of molecules, so narrow a gap in r²SCAN+rVV10 was typically 40 to 50% narrower than HSE06's."]}, "run_times": {"this_property": ["r²SCAN single point, 2 runs (62 atoms): 20 s (20 k-points) and 23 s (72 k-points) on 16 vCPUs.", "r²SCAN single point with band energies, 2 runs (62 atoms, 20 k-points): 23 s (bands at 72 k-points) and 54 s (bands at 79 k-points) on 16 vCPUs.", "r²SCAN+SOC single point with band energies (62 atoms, 20 k-points, with a search for the band edges over many further k-points): 3.1 min on 16 vCPUs (Intel Xeon).", "Together these used 81 vCPU-minutes."]}}